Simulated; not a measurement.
{"material": "amorphous SiO₂/largely crystalline HfO₂ with an oxide layer of 75% Ti and 25% Sr", "family": "dipole layers between amorphous silica and largely crystalline hafnia", "design": {"dopant": "Ti", "codopant": "Sr", "share": 25}, "added_cations_1e14_per_cm2": {"Sr": 1.81, "Ti": 5.44}, "method": "Learned potentials made this structure. NEP89 quenched the two films, and PET-MAD relaxed them, and then, with every mass set to 25 u, melted the middle of the stack at 5000 K, held it at 3200 K for 4.5 ps, cooled it to 1400 K in 9 ps and then to 100 K, and relaxed it. r²SCAN at 500 eV (PAW, Γ point, dipole correction) then relaxed it for up to 12 steps, towards 0.12 eV/Å. Atoms tagged 0 stayed where the potentials put them, and those tagged 2 moved as one body. The undoped stacks' and crystalline oxides' values were calculated beforehand in the DFT code, with the same PAW files. A threshold shift is the vacuum step of a blank, which is the same stack with a layer of HfO₂, less this stack's.", "check_against_measurements": "This method missed its check: for six elements, differences between mean shifts were 0.32 V off, where 0.25 was allowed and predicting no change gives 0.44. That supports a large change's direction, and not its size. The other quantities are unchecked. Measured with Sr alone, in other stacks: the most negative of five caps of unknown dose (Kirsch et al., Applied Physics Letters, 2008), whose shifts were 0.25 to 0.6 V in size (Sivasubramani et al., VLSI Symposium 2007). Measured with Ti alone, in other stacks: about +0.25 V for 1 nm of its oxide (Maeng et al., Applied Physics Letters 96, 082905, 2010).", "limits": "There is no silicon channel, gate metal or fixed charge, and the layer was put at the interface by hand. The potentials have no explicit long-range electrostatics. PET-MAD's energies favour large dipoles more than r²SCAN's do, so it probably exaggerates differences between layers. The slab's free faces can set its gap. The melt's height is fixed by an assumed volume for each oxide, which the added thickness mostly repeats.", "note": "This is one small glass. Its step scatters from glass to glass by 0.6 to 1.2 V, depending on the layer, so only the mean of many is a prediction. A state's shares are as the DFT code divides it among the atoms, and another division would give other shares.", "zero_of_the_shifts": "The blank only adds HfO₂ to HfO₂, which should shift nothing, yet its vacuum step lies 0.26 ± 0.05 V from that of the stack with no layer, for an unknown cause. So the zero of these shifts is unsure by about that much, and those from the blank were mostly more negative than the measured ones.", "threshold_shift_of_all_cells_V": {"mean": -0.443, "standard_error": 0.079, "cells": 128, "mean_from_the_stack_with_no_layer": -0.178}, "r2SCAN": {"vacuum_step_hafnia_less_silica_eV": -1.646, "slab_gap_eV": 3.386, "highest_filled_state_shares": {"Si": 0.01, "O": 0.94, "Hf": 0.04, "Sr": 0.01, "Ti": 0.01}, "lowest_empty_state_shares": {"Si": 0.0, "O": 0.2, "Hf": 0.04, "Sr": 0.0, "Ti": 0.76}, "threshold_shift_V": 0.118, "largest_force_left_eV_per_angstrom": 0.106, "dopants": {"Sr": {"effective_coordination_number": 5.38, "oxygen_bond_angstrom": 2.551, "share_of_its_oxygens_on_Si": 0.4, "share_of_its_oxygens_on_Hf": 0.5}, "Ti": {"effective_coordination_number": 4.38, "oxygen_bond_angstrom": 1.873, "share_of_its_oxygens_on_Si": 0.32, "share_of_its_oxygens_on_Hf": 0.55}}, "Si_O_Si_bridges": 43, "oxygens_on_one_Si": 10, "O_O_bonds": 0}, "structure_from_the_learned_potentials": {"cell_angstrom": [10.5, 10.5, 29.0], "elements": "Si O O O O O O O O O Si O Si O O Si Si Si O O O O Si O O O O O Si O O Si O O O Si Si O O O O O O O O Si O Si O O Si Si Si O Si Si Si Si O O Si O O Si O O O Si O O Si O O O Hf Hf Hf O O Hf Hf O O O O Hf O O O Hf O O Hf O O O Hf O O Hf Hf Hf O Hf O O O O Hf O Hf O O O Hf Hf O O O O Hf O Hf O Hf O O O O Hf O O O O O O O Hf O O O O Hf Hf Sr Ti O Ti O O O Ti O Ti Sr O O O O Ti O O O Ti O O", "tags": "1011111110001011000010010010010011111100010010001011111110001100110001112112111111112222111212121212212112212222211121222121221212221121112112221111111111111111111111", "positions_angstrom": [[6.14, 3.729, 11.682], [1.604, 3.578, 8.622], [9.105, 1.548, 9.65], [0.679, 2.587, 10.824], [5.772, 4.742, 10.428], [8.036, 9.711, 9.832], [7.158, 0.341, 12.101], [5.193, 2.398, 11.668], [5.426, 9.72, 10.602], [5.848, 6.997, 8.984], [1.526, 3.075, 7.088], [8.261, 9.441, 5.357], [8.039, 1.581, 12.633], [1.726, 1.472, 7.023], [9.769, 7.557, 11.952], [0.482, 7.608, 13.026], [8.939, 3.014, 6.003], [4.393, 4.19, 7.03], [9.164, 0.213, 7.48], [5.529, 4.785, 5.972], [3.636, 1.188, 10.057], [5.599, 0.946, 6.186], [9.341, 0.075, 5.863], [1.486, 9.475, 16.57], [7.541, 5.536, 7.542], [2.897, 3.779, 6.425], [2.931, 1.631, 12.707], [0.413, 10.182, 5.601], [8.28, 0.438, 8.801], [1.852, 7.229, 12.21], [4.138, 5.215, 8.263], [7.196, 8.347, 5.989], [1.159, 5.27, 10.562], [7.823, 5.813, 12.319], [0.554, 10.393, 10.256], [10.276, 1.264, 10.732], [1.443, 9.241, 9.466], [8.646, 2.944, 16.588], [1.435, 9.415, 7.841], [3.192, 10.084, 5.953], [8.231, 4.339, 5.3], [9.609, 1.189, 12.244], [5.116, 2.912, 7.726], [6.744, 0.899, 8.516], [8.337, 6.756, 9.804], [7.1, 5.345, 5.982], [7.702, 2.66, 7.027], [7.386, 6.855, 8.485], [2.93, 9.274, 10.088], [7.171, 6.848, 5.302], [1.59, 3.767, 10.204], [4.839, 5.831, 9.591], [3.614, 2.139, 11.368], [7.607, 2.967, 11.859], [4.18, 10.211, 9.742], [8.326, 7.055, 11.419], [6.956, 9.637, 11.063], [1.708, 10.411, 6.584], [7.702, 8.119, 7.519], [9.097, 1.572, 5.212], [7.93, 4.428, 16.573], [4.392, 4.355, 18.547], [4.488, 10.1, 8.182], [6.295, 1.896, 7.324], [1.107, 7.68, 9.734], [3.615, 6.15, 19.91], [5.653, 8.899, 6.007], [4.717, 10.113, 6.572], [10.487, 3.394, 6.514], [3.058, 3.57, 10.832], [1.981, 6.672, 10.695], [3.581, 6.468, 10.401], [4.764, 6.034, 23.788], [1.165, 5.877, 20.095], [5.001, 6.292, 18.356], [6.203, 9.537, 22.262], [10.385, 2.473, 17.74], [9.003, 5.608, 16.859], [7.386, 9.799, 15.966], [7.547, 0.706, 19.513], [2.274, 7.668, 19.65], [3.905, 0.494, 18.224], [9.535, 3.935, 18.934], [6.739, 7.493, 17.817], [2.322, 6.036, 23.737], [0.952, 2.536, 22.256], [10.014, 9.536, 23.788], [5.088, 0.787, 21.97], [3.822, 2.432, 19.864], [4.935, 2.398, 18.15], [9.679, 0.631, 16.501], [10.337, 7.786, 21.974], [3.443, 9.581, 16.676], [5.089, 7.785, 21.975], [9.744, 8.319, 16.472], [10.338, 4.287, 21.972], [10.483, 9.759, 17.992], [2.322, 2.536, 23.73], [9.368, 1.188, 19.022], [8.868, 4.284, 23.365], [6.205, 2.536, 22.266], [7.769, 4.461, 19.673], [10.014, 6.035, 23.788], [7.594, 7.832, 19.646], [3.746, 8.043, 18.266], [5.088, 4.285, 21.974], [2.364, 0.784, 21.774], [7.78, 1.603, 14.254], [0.953, 6.037, 22.262], [2.322, 9.54, 23.735], [3.616, 4.283, 23.362], [7.573, 2.538, 23.744], [7.616, 4.281, 21.781], [6.704, 1.287, 17.652], [2.717, 4.252, 19.75], [0.003, 5.772, 18.264], [7.616, 0.791, 21.781], [1.46, 4.08, 18.103], [7.615, 7.786, 21.78], [4.763, 9.535, 23.786], [3.616, 0.784, 23.36], [6.682, 2.564, 20.01], [6.202, 6.034, 22.264], [8.888, 6.282, 19.569], [3.617, 7.784, 23.363], [7.573, 9.539, 23.735], [6.464, 9.55, 20.16], [2.366, 4.287, 21.776], [1.46, 9.609, 20.025], [8.867, 7.785, 23.364], [10.016, 2.534, 23.785], [10.337, 0.785, 21.97], [0.624, 7.765, 18.5], [6.853, 4.404, 17.85], [4.763, 2.533, 23.788], [1.291, 2.575, 20.19], [2.904, 7.873, 15.369], [2.424, 0.957, 19.666], [7.573, 6.037, 23.737], [3.773, 0.279, 15.27], [6.365, 6.057, 20.077], [2.365, 7.785, 21.78], [0.953, 9.536, 22.26], [8.868, 0.785, 23.364], [4.671, 2.396, 14.309], [0.934, 7.638, 15.655], [1.336, 6.027, 16.613], [7.972, 1.02, 16.047], [0.982, 2.859, 15.891], [4.643, 6.04, 16.431], [0.679, 8.936, 13.916], [6.756, 5.837, 13.839], [0.361, 6.56, 14.278], [2.251, 4.042, 16.241], [1.379, 0.678, 14.345], [5.19, 6.786, 13.813], [7.636, 7.225, 14.829], [3.755, 2.888, 16.598], [2.975, 4.704, 14.684], [7.906, 8.065, 16.307], [8.681, 9.294, 18.866], [1.224, 0.968, 18.079], [7.106, 4.601, 15.216], [3.831, 6.356, 14.892], [5.733, 4.375, 13.088], [7.231, 8.215, 11.734]]}, "structure_after_r2SCAN": {"cell_angstrom": [10.5, 10.5, 29.0], "elements": "Si O O O O O O O O O Si O Si O O Si Si Si O O O O Si O O O O O Si O O Si O O O Si Si O O O O O O O O Si O Si O O Si Si Si O Si Si Si Si O O Si O O Si O O O Si O O Si O O O Hf Hf Hf O O Hf Hf O O O O Hf O O O Hf O O Hf O O O Hf O O Hf Hf Hf O Hf O O O O Hf O Hf O O O Hf Hf O O O O Hf O Hf O Hf O O O O Hf O O O O O O O Hf O O O O Hf Hf Sr Ti O Ti O O O Ti O Ti Sr O O O O Ti O O O Ti O O", "tags": "1011111110001011000010010010010011111100010010001011111110001100110001112112111111112222111212121212212112212222211121222121221212221121112112221111111111111111111111", "positions_angstrom": [[6.226, 3.756, 11.617], [1.604, 3.578, 8.622], [9.136, 1.543, 9.634], [0.752, 2.548, 10.812], [5.839, 4.76, 10.372], [8.04, 9.717, 9.835], [7.2, 0.365, 12.106], [5.266, 2.441, 11.61], [5.435, 9.736, 10.623], [5.848, 6.997, 8.984], [1.526, 3.075, 7.088], [8.261, 9.441, 5.357], [8.1, 1.619, 12.576], [1.726, 1.472, 7.023], [9.825, 7.715, 11.871], [0.538, 7.729, 12.944], [8.939, 3.014, 6.003], [4.393, 4.19, 7.03], [9.164, 0.213, 7.48], [5.529, 4.785, 5.972], [3.66, 1.19, 10.058], [5.599, 0.946, 6.186], [9.341, 0.075, 5.863], [1.606, 9.683, 16.432], [7.541, 5.536, 7.542], [2.897, 3.779, 6.425], [3.02, 1.737, 12.699], [0.413, 10.182, 5.601], [8.28, 0.438, 8.801], [1.895, 7.278, 12.157], [4.138, 5.215, 8.263], [7.196, 8.347, 5.989], [1.181, 5.254, 10.594], [8.001, 5.86, 12.297], [0.566, 10.359, 10.247], [10.318, 1.248, 10.7], [1.461, 9.217, 9.454], [8.819, 3.114, 16.509], [1.435, 9.415, 7.841], [3.192, 10.084, 5.953], [8.231, 4.339, 5.3], [9.658, 1.191, 12.215], [5.116, 2.912, 7.726], [6.744, 0.899, 8.516], [8.369, 6.786, 9.778], [7.1, 5.345, 5.982], [7.702, 2.66, 7.027], [7.386, 6.855, 8.485], [2.944, 9.269, 10.085], [7.171, 6.848, 5.302], [1.626, 3.761, 10.2], [4.856, 5.826, 9.578], [3.684, 2.181, 11.332], [7.688, 2.987, 11.766], [4.193, 10.209, 9.745], [8.4, 7.125, 11.379], [6.967, 9.656, 11.073], [1.708, 10.411, 6.584], [7.702, 8.119, 7.519], [9.097, 1.572, 5.212], [8.097, 4.592, 16.475], [4.56, 4.566, 18.44], [4.488, 10.1, 8.182], [6.295, 1.896, 7.324], [1.147, 7.645, 9.681], [3.782, 6.369, 19.795], [5.653, 8.899, 6.007], [4.717, 10.113, 6.572], [10.487, 3.394, 6.514], [3.119, 3.596, 10.772], [2.008, 6.658, 10.67], [3.606, 6.45, 10.399], [4.97, 6.268, 23.681], [1.34, 6.1, 19.982], [5.154, 6.494, 18.238], [6.409, 9.771, 22.154], [10.559, 2.691, 17.666], [9.179, 5.763, 16.744], [7.516, 9.973, 15.882], [7.712, 0.93, 19.412], [2.442, 7.891, 19.542], [4.053, 0.698, 18.115], [9.704, 4.158, 18.853], [6.885, 7.689, 17.706], [2.529, 6.27, 23.63], [1.159, 2.77, 22.149], [10.221, 9.77, 23.681], [5.294, 1.021, 21.863], [3.981, 2.654, 19.753], [5.087, 2.605, 18.051], [9.831, 0.8, 16.375], [10.543, 8.02, 21.866], [3.565, 9.76, 16.574], [5.295, 8.019, 21.868], [9.877, 8.488, 16.371], [10.545, 4.521, 21.865], [10.628, 9.96, 17.872], [2.529, 2.77, 23.622], [9.527, 1.397, 18.917], [9.075, 4.518, 23.258], [6.412, 2.77, 22.159], [7.939, 4.693, 19.568], [10.221, 6.269, 23.681], [7.744, 8.059, 19.528], [3.9, 8.253, 18.149], [5.294, 4.519, 21.867], [2.57, 1.018, 21.667], [7.856, 1.747, 14.19], [1.16, 6.271, 22.155], [2.529, 9.774, 23.628], [3.822, 4.518, 23.255], [7.78, 2.773, 23.637], [7.822, 4.515, 21.674], [6.863, 1.494, 17.562], [2.884, 4.472, 19.636], [0.159, 6.002, 18.148], [7.822, 1.025, 21.674], [1.619, 4.297, 17.988], [7.821, 8.02, 21.673], [4.97, 9.769, 23.678], [3.823, 1.018, 23.252], [6.857, 2.79, 19.915], [6.409, 6.269, 22.157], [9.047, 6.522, 19.435], [3.824, 8.018, 23.256], [7.779, 9.773, 23.628], [6.633, 9.775, 20.062], [2.572, 4.521, 21.668], [1.649, 9.826, 19.939], [9.074, 8.019, 23.257], [10.223, 2.768, 23.678], [10.543, 1.019, 21.863], [0.78, 7.996, 18.409], [7.03, 4.599, 17.757], [4.97, 2.767, 23.681], [1.459, 2.798, 20.072], [3.036, 8.078, 15.241], [2.59, 1.168, 19.55], [7.78, 6.271, 23.63], [3.918, 0.444, 15.182], [6.533, 6.286, 19.97], [2.572, 8.019, 21.672], [1.159, 9.77, 22.153], [9.075, 1.019, 23.257], [4.802, 2.496, 14.242], [1.058, 7.846, 15.523], [1.484, 6.261, 16.51], [8.116, 1.192, 15.976], [1.13, 3.046, 15.803], [4.753, 6.228, 16.321], [0.795, 9.071, 13.805], [6.87, 5.926, 13.756], [0.393, 6.719, 14.215], [2.399, 4.234, 16.132], [1.439, 0.85, 14.297], [5.296, 6.876, 13.672], [7.695, 7.367, 14.756], [3.908, 3.094, 16.497], [3.076, 4.897, 14.567], [8.038, 8.242, 16.198], [8.812, 9.516, 18.724], [1.377, 1.166, 17.971], [7.239, 4.719, 15.136], [3.94, 6.54, 14.774], [5.86, 4.44, 13.016], [7.252, 8.224, 11.728]]}, "run_times": ["melt and quench of 2 cells with the learned potential PET-MAD, 64 runs (166 atoms): 2,059 to 6,243 s each on 4 vCPUs (AMD EPYC, Intel Xeon).", "r²SCAN relaxation, 128 runs (166 atoms): 95 to 902 s each on 16 vCPUs (AMD EPYC, Intel Xeon).", "HSE06 single point, 4 runs (166 atoms): 474 to 616 s each on 16 vCPUs (AMD EPYC)."]}